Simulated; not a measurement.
{"formula": "BiSBr", "space_group": "Pnma", "property": "the gap and the moments in a hybrid functional", "method": {"name": "a hybrid functional, starting from the crystal as relaxed in r²SCAN+rVV10", "program": "dft", "settings": {"hybrid": "r2SCAN0"}, "run_in": "r²SCAN0", "as_run": ["The DFT code calculated the crystal as relaxed in r²SCAN+rVV10, with no atom moved, in r²SCAN0, which has 25% exact exchange at every range, with the rest of exchange and correlation from r²SCAN."], "in_general": "Bands and any moments are made self-consistent in the hybrid from the ground state's magnetic order, with atoms held and without spin–orbit coupling. The less a crystal screens, the more exact exchange it needs. In our tests against 125 nonmagnetic solids' measured gaps, HSE06 was mostly nearer where PBE0 gave under 5 eV, which averaged 0.5 too wide. PBE0 was nearer above. Beyond 6.5 eV both fell short. The DFT code gives the levels and the moments, and our own scripts find the band edges among them.", "caveats": ["Spin–orbit coupling, which is left out, may narrow this gap. In our tests on 266 insulators with bismuth, pooled over methods from PBE and r²SCAN to hybrids and G₀W₀, it took 0.45 eV off the gap in the median, and up to 1.7."]}, "notes": ["The DFT code calculated the crystal as relaxed in r²SCAN+rVV10, with no atom moved, in r²SCAN0, which has 25% exact exchange at every range, with the rest of exchange and correlation from r²SCAN."], "values": {"band_gap_by_r²SCAN0_in_eV": 3.55}, "structure": {"cell": {"a": 8.23, "b": 4.06, "c": 9.821}, "sites": [["Bi", "4c", 0.1366, 0.25, 0.132], ["S", "4c", 0.3344, 0.25, 0.4483], ["Br", "4c", 0.0106, 0.25, 0.6742]], "relaxed_in": "r²SCAN+rVV10", "starting_structure": "a calculated one from the Materials Project"}, "notes_on_the_results": {"notes": ["Band gap (r²SCAN0): 3.55 eV, indirect, from a point near k = (0, 0.19, 0) to a point near k = (0.25, 0, 0.33). The least direct gap is 3.71 eV, at a point near k = (0.25, 0, 0.33). Spin–orbit coupling, which is left out, may narrow this gap. In our tests on 266 insulators with bismuth, pooled over methods from PBE and r²SCAN to hybrids and G₀W₀, it took 0.45 eV off the gap in the median, and up to 1.7. r²SCAN+rVV10's own gap is 2.27 eV, and its least direct gap is 2.34 eV. Here k is in the reciprocal axes of the conventional cell."]}, "run_times": {"this_calculation": ["r²SCAN0 single point with band energies (12 atoms, 32 k-points, bands at 5 k-points): 2.2 min on 16 vCPUs (Intel Xeon)."]}}